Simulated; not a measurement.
{"property": "hyperfine couplings of a paramagnetic defect, as ESR and ENDOR would see them", "host": "hafnon, HfSiO₄", "formula": "HfSiO4", "defect": "Mn on a site of Hf", "symbol": "Mn_Hf", "charge": 2, "spin_S": "5/2", "method": "Every coupling is calculated by DFT, and not measured, in the plane-wave PAW program VASP 6.6.1 (a patched build), with the tensors as in Szász, Hornos, Marsman and Gali (Phys. Rev. B 88, 075202). Each is under its method's name: the screened hybrid HSE06; DD-PBE0, an unscreened hybrid with a share of 1/ε∞ = 0.269 of exact exchange (with ε∞ from r²SCAN in our DFT code); the meta-GGA r²SCAN; or the GGA PBEsol. With less exact exchange a trapped carrier tends to spread further. The cell has 180 sites, on r²SCAN's lattice from our DFT code, with the Γ point alone, a cutoff of 400 eV and the PAW files Hf_sv, Mn_pv, O and Si_GW. The starting structure and the spin came from an earlier search over sites, shapes and spins, in r²SCAN and HSE06 in our DFT code. HSE06 relaxed it at that spin, aiming at forces under 0.05 eV/Å. Each method was then made self-consistent at that one structure and spin, from HSE06's orbitals. The contact term includes VASP's perturbative term for the core's polarisation at Mn and O, which VASP finds with a GGA's potential in every method. It leaves out the frozen core's polarisation at Hf and Si. No quadrupole coupling is given for Hf, as the field gradient there depends too much on the PAW file or on spin–orbit coupling. No zero-field splitting is given, since this method can't give one for spins on heavier atoms or on separate anions. The calculation is scalar-relativistic, with no spin–orbit coupling, and so has no g shift and no orbital term. It has no vibrations either. Nuclear spins, moments and abundances are from EasySpin's table, after Stone (IAEA INDC(NDS)-0658 and 0650).", "lab_check": "For transition-metal guests' own nuclei, the method missed its check against 28 measured couplings: HSE06's median error in a coupling's size was 39%, with 8 within 30%. DD-PBE0's was 39%, r²SCAN's 51% and PBEsol's 48%. Even the 16 d³ and d⁵ ions of V to Fe, which have little orbital moment, were all too small in size in HSE06, by 30 to 57%. The 5 d⁷ and d⁸ ions of Co, Ni and Cu, whose orbital term is left out, were all too large, by 15 to 216%. For nuclei other than transition-metal guests' own, the method passed its check against 73 measured couplings of 45 centres: HSE06's median error in a coupling's size was 7%, with 65 within 30%. DD-PBE0's was 7%, r²SCAN's 10% and PBEsol's 19%. HSE06's median error in 16 measured quadrupole couplings' sizes was 8%, and 58 of 71 centres had the point group of their source's model. Signs weren't checked, and many of the measured values were read from abstracts or from others' tables. Another 8 measured centres have no finished calculation.", "known_error": "In tests in HSE06 on a few centres, the largest coupling of the atom with the most spin changed by up to 7% in a cell twice as large (5 centres, in SiC, AlN, Si₃N₄ and HfO₂), by up to 3% with a higher cutoff and finer grids (9 centres), and by under 1% when relaxed further (10). In the first two of those tests, weaker couplings changed by up to 11% and 6%. All of those were at the Γ point. For five more centres in smaller cells of InGaZnO₄, In₂O₃ and ZnO, three of them at a mean-value point, the higher cutoff and finer grids changed none by over 4%. In narrower gaps the spin reaches further, and the errors are larger: for Se⁺ in Si, in PBEsol, 512 sites on a mesh changed the nearest Si's coupling by about 20%, and a weaker one by over a factor of two. Each PAW file was tested on a few small radicals or free ions, against all-electron X2C in PySCF in the same functional, with the coupling's operator by our own code. Each isotope below has VASP's error in a for the worst test with s-like spin, and for the worst with pure p or d spin, whose a comes from polarisation alone, where there was such a test. Those errors are percentages of the all-electron HSE06 value, and a positive one lies on the side away from zero. With p or d spin, much of r²SCAN's and PBEsol's difference from HSE06 in a is this error in the core's treatment, so b and the atoms' spins compare the functionals more fairly. The field gradients weren't tested in that way. Quadrupole couplings of B, Zn, Ga, Ge and In may be somewhat off. Searching 47 defects again, with three times the random moves, found a state that was over 0.1 eV lower at 5 of their 154 stable charges (3%), all in oxides.", "definitions": "Couplings are for H = S·A·I, with the state's whole spin S, and include the sign of the isotope's magnetic moment. The isotropic part a is the contact term. The axial part b is half of the dipolar principal value of largest size, so an axial tensor has a + 2b along its axis and a − b across it. At g = 2, 28.0 MHz splits a line by 1 mT. Vzz is the electric field gradient's principal value of largest size, and η is |Vxx − Vyy|/|Vzz|. In the methods other than HSE06, b and Vzz are from the principal values whose axes lie nearest to HSE06's. An atom's spin is the net spin, in electrons, of all the space that is nearer to it than to any other atom, so a vacancy's is shared among its neighbours. The parts by angular momentum are those within its PAW sphere, which misses much of a diffuse orbital and can take in some of a neighbour's. Places are in Å from the defect's middle. They and the axes are in the Cartesian frame of the primitive cell below. A small v is a vacancy.", "notes": ["Another state, with Sz = 1/2, was relaxed too, and in HSE06 lies 0.02 eV above this one. That one has opposed spins, and so is a mixture of spin states, whose own energies usually lie further apart.", "Spin lies in the d shell of Mn. Except in high-spin d⁵ and octahedral d³, the missing orbital term can change its couplings by up to a factor of three, or even their sign."], "structure_in_HSE06": {"in_words": "One Mn lies 0.44 Å from an 8-fold site of Hf, with 6 O at 1.85 to 2.07 Å. Of the host's other atoms, these have drawn apart: O–Hf from 2.26 to 3.24 Å.", "atoms_as_element_x_y_z_spin": ["Mn 0.00 0.00 0.00 3.03", "O 0.00 1.02 1.54 -0.05", "O 1.93 -0.11 0.01 0.00", "O -1.93 -0.11 0.01 0.00", "O 0.00 -1.34 1.40 -0.03", "O 0.00 1.78 -0.77 0.02", "O 0.00 -1.55 -1.36 0.61", "Si 0.00 -0.23 2.63 0.00", "O 1.29 -0.14 -2.51 0.63", "O -1.30 -0.13 -2.51 0.63"]}, "spin_on_all_atoms_by_element": {"HSE06": {"Hf": -0.01, "Mn": 3.03, "O": 1.99, "Si": -0.01}, "DD-PBE0": {"Hf": -0.01, "Mn": 3.04, "O": 1.98, "Si": -0.01}, "r²SCAN": {"Hf": -0.01, "Mn": 2.88, "O": 2.14, "Si": -0.01}, "PBEsol": {"Hf": -0.01, "Mn": 2.75, "O": 2.25, "Si": 0.01}}, "isotopes": {"⁵⁵Mn": {"I": "5/2", "γ/2π_MHz/T": 10.529, "Q_barn": 0.33, "natural_abundance_percent": 100.0, "tests_on_radicals": {"with pure d spin": {"all_electron_a_in_HSE06_MHz": -291, "VASP's_error_percent": {"HSE06": -9, "r²SCAN": 13, "PBEsol": 0}}}}, "¹⁷O": {"I": "5/2", "γ/2π_MHz/T": -5.774, "Q_barn": -0.0256, "natural_abundance_percent": 0.038, "tests_on_radicals": {"with s-like spin": {"all_electron_a_in_HSE06_MHz": -275, "VASP's_error_percent": {"HSE06": 3, "r²SCAN": 15, "PBEsol": 6}}, "with pure p spin": {"all_electron_a_in_HSE06_MHz": -58.8, "VASP's_error_percent": {"HSE06": 5, "r²SCAN": 69, "PBEsol": 19}}, "VASP's_error_in_b_in_HSE06_percent": 2}}, "²⁹Si": {"I": "1/2", "γ/2π_MHz/T": -8.465, "natural_abundance_percent": 4.6832, "tests_on_radicals": {"with s-like spin": {"all_electron_a_in_HSE06_MHz": -416, "VASP's_error_percent": {"HSE06": 1, "r²SCAN": -5, "PBEsol": 2}}, "with pure p spin": {"all_electron_a_in_HSE06_MHz": -145, "VASP's_error_percent": {"HSE06": 3, "r²SCAN": -15, "PBEsol": 8}}, "VASP's_error_in_b_in_HSE06_percent": -1}}, "¹⁷⁷Hf": {"I": "7/2", "γ/2π_MHz/T": 1.728, "Q_barn": 3.37, "natural_abundance_percent": 18.6, "tests_on_radicals": {"with pure d spin": "none", "with s-like spin": {"all_electron_a_in_HSE06_MHz": 511, "VASP's_error_percent": {"HSE06": 10, "r²SCAN": 10, "PBEsol": 12}}, "VASP's_error_in_b_in_HSE06_percent": -7}}}, "about_the_shells": "No symmetry was imposed on the runs. The approximate point group has those of the crystal's operations that keep the nearby atoms within 0.07 Å (0.2 Å in a flexible network, if its bonds match), and the main spins and their couplings within 15%, in HSE06 or on a mesh if one was run. Spins and tensors are averaged over it, since the supercell and its k-point often have less symmetry than the defect. Where they split like nuclei by more than that, the group found is too low. A shell is the nuclei of one element that lie about as far from the defect's middle and whose principal values match within about 5% of the largest, by symmetry or by chance. Its values are their mean, and its place, neighbours and axis are those of one of them. Only the defect's own atoms, those with the most spin and the most strongly coupled are given, and none that lies nearly as close to the defect's image in the next cell. The values are for one frozen structure, whose spin can be gathered on fewer atoms than ESR finds. A real centre that hops or tunnels between like distortions shows their average, and one on another of the host's sites may differ.", "approximate_point_group": "Cs", "shells": [{"nucleus": "⁵⁵Mn", "count": 1, "role": "the defect's own and the one with the most spin in HSE06", "place_Å": "0.00 0.00 0.00", "neighbours": "6 O at 1.85 to 2.07 Å", "spin_on_each_atom": {"HSE06": 3.032, "DD-PBE0": 3.044, "r²SCAN": 2.879, "PBEsol": 2.747}, "spin_in_its_sphere_in_HSE06": {"s": 0.015, "p": 0.025, "d": 2.99}, "isotropic_a_MHz": {"HSE06": -85.1, "DD-PBE0": -86.0, "r²SCAN": -76.4, "PBEsol": -80.2}, "core's_part_of_a_in_HSE06_MHz": -158, "axial_b_MHz": {"HSE06": 1.75, "DD-PBE0": 1.74, "r²SCAN": 1.82, "PBEsol": 2.44}, "principal_values_in_HSE06_MHz": [-86.9, -86.7, -81.6], "axis_of_b_in_HSE06": "0.00 -0.18 0.98", "quadrupole_coupling_eQVzz/h_MHz": {"HSE06": 23.4, "DD-PBE0": 23.1, "r²SCAN": 24.7, "PBEsol": 24.4}, "η_in_HSE06": 0.56}, {"nucleus": "¹⁷O", "count": 2, "place_Å": "-1.30 -0.13 -2.51", "from_the_nearest_atom_with_the_most_spin_Å": 2.83, "neighbours": "1 Si at 1.64 Å and 1 Hf at 2.15 Å", "spin_on_each_atom": {"HSE06": 0.633, "DD-PBE0": 0.643, "r²SCAN": 0.576, "PBEsol": 0.504}, "spin_in_its_sphere_in_HSE06": {"s": 0.012, "p": 0.538}, "isotropic_a_MHz": {"HSE06": -12.3, "DD-PBE0": -12.4, "r²SCAN": -17.9, "PBEsol": -7.16}, "core's_part_of_a_in_HSE06_MHz": 17.4, "axial_b_MHz": {"HSE06": -20.5, "DD-PBE0": -20.9, "r²SCAN": -18.7, "PBEsol": -15.7}, "principal_values_in_HSE06_MHz": [-53.3, 8.81, 7.74], "axis_of_b_in_HSE06": "-0.43 0.65 -0.63", "quadrupole_coupling_eQVzz/h_MHz": {"HSE06": -9.97, "DD-PBE0": -10.2, "r²SCAN": -8.63, "PBEsol": -6.87}, "η_in_HSE06": 0.79}, {"nucleus": "¹⁷O", "count": 1, "place_Å": "0.00 -1.55 -1.36", "from_the_nearest_atom_with_the_most_spin_Å": 2.07, "neighbours": "1 Si at 1.72 Å and 1 Mn at 2.07 Å", "spin_on_each_atom": {"HSE06": 0.61, "DD-PBE0": 0.603, "r²SCAN": 0.628, "PBEsol": 0.637}, "spin_in_its_sphere_in_HSE06": {"s": 0.021, "p": 0.519}, "isotropic_a_MHz": {"HSE06": -28.7, "DD-PBE0": -29.2, "r²SCAN": -32.7, "PBEsol": -21.1}, "core's_part_of_a_in_HSE06_MHz": 17.2, "axial_b_MHz": {"HSE06": 10.0, "DD-PBE0": 9.94, "r²SCAN": 10.0, "PBEsol": 9.75}, "principal_values_in_HSE06_MHz": [-45.3, -32.1, -8.65], "axis_of_b_in_HSE06": "0.00 0.79 0.61", "quadrupole_coupling_eQVzz/h_MHz": {"HSE06": 3.74, "DD-PBE0": 3.87, "r²SCAN": 3.0, "PBEsol": 2.6}, "η_in_HSE06": 0.93}, {"nucleus": "²⁹Si", "count": 1, "place_Å": "0.00 -0.19 -3.51", "from_the_nearest_atom_with_the_most_spin_Å": 3.51, "neighbours": "4 O at 1.60 to 1.64 Å", "spin_on_each_atom": {"HSE06": -0.017, "DD-PBE0": -0.018, "r²SCAN": -0.016, "PBEsol": -0.007}, "spin_in_its_sphere_in_HSE06": {"s": -0.006, "p": -0.014, "d": -0.001}, "isotropic_a_MHz": {"HSE06": 9.37, "DD-PBE0": 9.5, "r²SCAN": 9.15, "PBEsol": 7.27}, "axial_b_MHz": {"HSE06": 0.35, "DD-PBE0": 0.35, "r²SCAN": 0.3, "PBEsol": 0.31}, "principal_values_in_HSE06_MHz": [10.1, 9.35, 8.69]}, {"nucleus": "¹⁷O", "count": 1, "place_Å": "0.00 1.02 1.54", "from_the_nearest_atom_with_the_most_spin_Å": 1.85, "neighbours": "1 Si at 1.66 Å, 1 Mn at 1.85 Å and 1 Hf at 2.21 Å", "spin_on_each_atom": {"HSE06": -0.055, "DD-PBE0": -0.059, "r²SCAN": -0.013, "PBEsol": 0.013}, "spin_in_its_sphere_in_HSE06": {"s": -0.001, "p": -0.059}, "isotropic_a_MHz": {"HSE06": 1.05, "DD-PBE0": 1.13, "r²SCAN": 0.23, "PBEsol": 0.21}, "core's_part_of_a_in_HSE06_MHz": -1.82, "axial_b_MHz": {"HSE06": 3.82, "DD-PBE0": 3.9, "r²SCAN": 2.73, "PBEsol": 2.44}, "principal_values_in_HSE06_MHz": [8.68, -4.53, -1.01], "axis_of_b_in_HSE06": "0.00 0.49 0.87", "quadrupole_coupling_eQVzz/h_MHz": {"HSE06": 5.82, "DD-PBE0": 5.85, "r²SCAN": 5.26, "PBEsol": 4.91}, "η_in_HSE06": 0.91}, {"nucleus": "¹⁷O", "count": 2, "place_Å": "3.27 1.04 -3.81", "from_the_nearest_atom_with_the_most_spin_Å": 5.12, "neighbours": "1 Si at 1.63 Å and 2 Hf at 2.14 to 2.24 Å", "spin_on_each_atom": {"HSE06": 0.051, "DD-PBE0": 0.048, "r²SCAN": 0.068, "PBEsol": 0.081}, "spin_in_its_sphere_in_HSE06": {"s": 0.002, "p": 0.046}, "isotropic_a_MHz": {"HSE06": -2.0, "DD-PBE0": -2.02, "r²SCAN": -2.7, "PBEsol": -1.61}, "core's_part_of_a_in_HSE06_MHz": 1.5, "axial_b_MHz": {"HSE06": -1.89, "DD-PBE0": -1.82, "r²SCAN": -2.4, "PBEsol": -2.65}, "principal_values_in_HSE06_MHz": [-5.78, -0.15, -0.08], "axis_of_b_in_HSE06": "0.87 0.29 -0.39", "quadrupole_coupling_eQVzz/h_MHz": {"HSE06": -2.48, "DD-PBE0": -2.5, "r²SCAN": -2.2, "PBEsol": -2.06}, "η_in_HSE06": 0.81}, {"nucleus": "²⁹Si", "count": 1, "place_Å": "0.00 -0.23 2.63", "from_the_nearest_atom_with_the_most_spin_Å": 2.64, "neighbours": "4 O at 1.60 to 1.66 Å", "spin_on_each_atom": {"HSE06": 0.004, "DD-PBE0": 0.004, "r²SCAN": 0.004, "PBEsol": 0.005}, "spin_in_its_sphere_in_HSE06": {"s": 0.002, "p": 0.003, "d": 0.001}, "isotropic_a_MHz": {"HSE06": -3.82, "DD-PBE0": -3.85, "r²SCAN": -3.64, "PBEsol": -3.65}, "axial_b_MHz": {"HSE06": -0.69, "DD-PBE0": -0.69, "r²SCAN": -0.67, "PBEsol": -0.66}, "principal_values_in_HSE06_MHz": [-5.2, -3.23, -3.04], "axis_of_b_in_HSE06": "0.00 -0.05 1.00"}, {"nucleus": "¹⁷⁷Hf", "count": 1, "place_Å": "0.00 3.19 1.09", "from_the_nearest_atom_with_the_most_spin_Å": 3.37, "neighbours": "8 O at 2.07 to 2.34 Å", "spin_on_each_atom": {"HSE06": 0.001, "DD-PBE0": 0.001, "r²SCAN": 0.001, "PBEsol": 0.002}, "isotropic_a_MHz": {"HSE06": 2.0, "DD-PBE0": 2.0, "r²SCAN": 1.93, "PBEsol": 2.06}, "axial_b_MHz": {"HSE06": 0.22, "DD-PBE0": 0.22, "r²SCAN": 0.22, "PBEsol": 0.27}, "principal_values_in_HSE06_MHz": [2.44, 1.83, 1.74], "axis_of_b_in_HSE06": "0.00 0.95 0.33"}], "agreement_between_methods": {"about": "Each is against HSE06. The overlap is 1 − Σ|s − s′|/Σ(|s| + |s′|) over all atoms, and is 1 where their spins are the same. The counts and the mean are over the shells above that have a principal value of 5 MHz or more in HSE06, and the mean is of the changes' sizes, in the principal value whose axis lies nearest to that of HSE06's largest. DD-PBE0 has nearly HSE06's share of exact exchange in this host, so their agreement is little test.", "DD-PBE0": {"overlap_of_the_atoms'_spins": 0.99, "shells_with_the_same_sign_of_a": "7 of 7", "same_strongest_shell": true, "mean_change_in_the_largest_principal_value_percent": 2}, "r²SCAN": {"overlap_of_the_atoms'_spins": 0.95, "shells_with_the_same_sign_of_a": "7 of 7", "same_strongest_shell": true, "mean_change_in_the_largest_principal_value_percent": 13}, "PBEsol": {"overlap_of_the_atoms'_spins": 0.9, "shells_with_the_same_sign_of_a": "7 of 7", "same_strongest_shell": true, "mean_change_in_the_largest_principal_value_percent": 21}}, "host_crystal": {"space_group": "I4_1/amd", "primitive_cell_Å": ["3.2906 3.2906 2.9854", "-3.2906 -3.2906 2.9854", "3.2906 -3.2906 -2.9854"], "supercell_matrix": [[3, 1, 1], [-1, 0, 2], [-2, -3, -2]], "nearest_image_Å": 13.7}, "run_times": ["a rough start in PBEsol or PBEsol+U, an HSE06 relaxation, and the couplings in HSE06 and then in the three other methods, in VASP (180 atoms): 17,271 s on 16 vCPUs (AMD EPYC).", "a rough start in PBEsol or PBEsol+U and an HSE06 relaxation of the other state, in VASP (180 atoms): 15,330 s on 16 vCPUs (AMD EPYC)."]}